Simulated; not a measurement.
{"formula": "SrAl2H2", "space_group": "P-3m1", "property": "Seebeck coefficient against doping and temperature", "of": {"carriers": "holes"}, "method": {"name": "Boltzmann equation at a constant relaxation time, on HSE06's bands with spin–orbit coupling, as our own script fitted them to its levels and r²SCAN's", "program": "The DFT code and BoltzTraP2 26.3.1", "known_error": "In our tests on five undoped semimetals at 300 K, it had the wrong sign in two, and missed the measured coefficients by 8 to 79 μV/K, while it gave another, Fe₂VAl, a false gap of about 1 eV. In later tests with the DFT code on ScAs and WSi₂, whose bands overlap by over 1 eV, it had the right signs, and missed their small coefficients by up to 7 μV/K. Our only test on a doped crystal whose bands overlap by over 0.1 eV in r²SCAN was Cu₃SbSe₄, which is really a semiconductor, and there it missed measured coefficients by up to 370 μV/K."}, "notes": ["BoltzTraP2 interpolated the bands from 701 k-points that symmetry leaves distinct, and misses further points near the edges by about 1 meV.", "Each mass is that of one parabolic band with as many holes and the same conductivity or Seebeck coefficient. Those are of the holes alone, and count the undoped crystal's own among them.", "The values without an axis are for grains of all orientations side by side.", "While one sign of carrier conducts, the coefficient depends on how the relaxation time changes with energy, and not on its length. The second set of values has scattering in proportion to the density of states, which in doped crystals missed measurements by more, nearly always falling short, and sometimes had the wrong sign. Among undoped semimetals it had the measured sign in CoSi, NbP, NbAs, TaAs and ScAs, but on r²SCAN's bands not in Fe₂VAl.", "Doping only moves the Fermi level in the static crystal's bands, which is crude at 10²¹ per cm³. Phonon drag and polarons are left out, and whether the crystal can be so doped or so heated isn't calculated."], "caution": "Some of these results are doubtful; see the notes after them.", "structure": {"cell": {"a": 4.52, "c": 4.77}, "sites": [["Sr", "1a", 0, 0, 0], ["Al", "2d", "1/3", "2/3", 0.4592], ["H", "2d", "1/3", "2/3", 0.1031]], "relaxed_in": "r²SCAN", "starting_structure": "a measured one, of the deuterated compound, from the Crystallography Open Database"}, "values": {"net_doping_per_cm3": [1e+18, 1e+19, 1e+20, 1e+21], "seebeck_coefficient_microvolt_per_K": {"300 K": [-25, -23, 4, 16], "600 K": [-32, -29, 4, 33], "900 K": [-34, -31, 0, 49]}, "seebeck_coefficient_with_scattering_by_density_of_states_microvolt_per_K": {"300 K": [11, 14, 41, -6], "600 K": [21, 24, 36, -11], "900 K": [17, 18, 27, -13]}, "seebeck_coefficient_by_axis_microvolt_per_K": {"a": {"300 K": [-11, -9, 14, 17], "600 K": [-10, -7, 22, 34], "900 K": [-8, -5, 23, 52]}, "c": {"300 K": [-70, -70, -53, 7], "600 K": [-103, -103, -82, 11], "900 K": [-121, -121, -105, 13]}}, "conductivity_over_relaxation_time_1e18_per_ohm_m_s": {"300 K": [21, 21, 19, 71], "600 K": [24, 24, 23, 71], "900 K": [28, 28, 28, 69]}, "conductivity_over_relaxation_time_by_axis_1e18_per_ohm_m_s": {"a": {"300 K": [24, 24, 24, 99], "600 K": [28, 28, 29, 98], "900 K": [33, 33, 34, 96]}, "c": {"300 K": [15, 14, 8.5, 16], "600 K": [17, 16, 11, 16], "900 K": [20, 19, 15, 15]}}, "undoped_seebeck_coefficient_microvolt_per_K": {"300 K": -25, "600 K": -32, "900 K": -34}, "undoped_seebeck_coefficient_with_scattering_by_density_of_states_microvolt_per_K": {"300 K": 11, "600 K": 21, "900 K": 17}, "undoped_seebeck_coefficient_by_axis_microvolt_per_K": {"a": {"300 K": -11, "600 K": -10, "900 K": -8}, "c": {"300 K": -70, "600 K": -103, "900 K": -121}}, "undoped_conductivity_over_relaxation_time_1e18_per_ohm_m_s": {"300 K": 21, "600 K": 24, "900 K": 28}, "undoped_conductivity_over_relaxation_time_by_axis_1e18_per_ohm_m_s": {"a": {"300 K": 24, "600 K": 28, "900 K": 33}, "c": {"300 K": 15, "600 K": 17, "900 K": 20}}, "undoped_carriers_of_each_sign_per_cm3": {"300 K": 7.9e+19, "600 K": 9.5e+19, "900 K": 1.2e+20}, "fermi_level_below_the_valence_band_top_eV": {"300 K": [0.23, 0.23, 0.29, 0.75], "600 K": [0.24, 0.24, 0.3, 0.74], "900 K": [0.25, 0.26, 0.31, 0.72]}, "conductivity_mass_in_electron_masses": {"300 K": [0.2, 0.2, 0.21, 0.39], "600 K": [0.21, 0.21, 0.23, 0.4], "900 K": [0.23, 0.23, 0.25, 0.41]}, "seebeck_mass_in_electron_masses": {"300 K": [0.32, 0.32, 0.33, 0.54], "600 K": [0.33, 0.33, 0.34, 0.55], "900 K": [0.35, 0.35, 0.36, 0.56]}, "highest_power_factor_over_relaxation_time_1e10_W_per_m_K2_s": {"300 K": 2.1, "600 K": 7.6, "900 K": 17}, "doping_at_that_power_factor_per_cm3": {"300 K": 3e+20, "600 K": 1e+21, "900 K": 1e+21}, "seebeck_coefficient_at_that_power_factor_microvolt_per_K": {"300 K": 26, "600 K": 33, "900 K": 49}, "overlap_of_these_bands_eV": 0.31}, "ground_state": {"method": "r²SCAN", "program": "dft", "energy_above_hull_meV_per_atom": 29, "magnetic_order": "none"}, "notes_on_the_results": {"notes": ["The bands are r²SCAN's, corrected by a fit to HSE06's own levels at 67 k-points. Near the edges the fit misses a point that is left out of it by about 6 meV, on average.", "The bands have an overlap of 0.31 eV, against an overlap of 0.46 eV in r²SCAN with spin–orbit coupling. A narrow gap or an overlap can change much with the method, and these results with it.", "Within 0.3 eV of their top, the valence bands have maxima at A (one valley) and at A (one valley, 0.03 eV lower). Valleys with a barrier of under 15 meV between them count as one.", "If the real crystal has a gap, even HSE06 may leave it too narrow or closed, since the structure was relaxed without one, which can move the bonds that set it.", "The undoped crystal's own electrons and holes change the coefficient by 10 μV/K or more up to 10²⁰ per cm³ at 300 K, up to 10²⁰ at 600 K and up to 10²⁰ at 900 K, and the second set's often at heavier doping and lower temperature too. Those values, of which some even have their sign reversed, hang on the overlap, and on giving electrons and holes the same relaxation time.", "The undoped values hang on the overlap, and the coefficient above all on the assumption that electrons and holes have the same relaxation time. At 300, 600 and 900 K the two sets disagree even in its sign, so the bands alone don't settle it.", "The highest power factor is sought among the dopings of 10¹⁷ to 10²¹ per cm³ that give the coefficient the carriers' own sign, and leave the Fermi level within 0.5 eV of the overlap. At 600 and 900 K it is still rising at one of those limits. At 300, 600 and 900 K its coefficient is under 100 μV/K in size, so the carriers' own conduction of heat would leave a poor thermoelectric."]}, "run_times": {"this_property": ["r²SCAN+SOC single point with band energies, 7 runs (5 atoms, 9×9×9 k-mesh): from 6 s (bands at 62 k-points) to 13 s (bands at 34 k-points) on 16 vCPUs, summing to 62 s.", "Gaussian-process model of a hybrid's correction to the bands, 3 runs: 1 s each on 4 vCPUs (Intel Xeon), summing to 3 s.", "HSE06+SOC single point with band energies, 2 runs (5 atoms, 5×5×5 k-mesh, light settings): 23 s (bands at 20 k-points) and 36 s (bands at 28 k-points) on 16 vCPUs (AMD EPYC).", "BoltzTraP2, band interpolation and Boltzmann transport (5 atoms, 4 bands, 701 irreducible k-points): 34 s on 4 vCPUs (Intel Xeon).", "BoltzTraP2, band interpolation and search for valleys (5 atoms, 4 bands, 701 irreducible k-points): 29 s on 4 vCPUs (Intel Xeon).", "Together these used 37 vCPU-minutes."]}}